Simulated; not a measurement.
{"formula": "La2Pd3Ge3", "space_group": "Pmmn", "property": "electric field gradients and quadrupole couplings", "method": {"name": "r²SCAN", "program": "our DFT code", "known_error": "In our tests on 74 crystals, 83 quadrupole couplings of various elements lay typically 10% from the measured ones, and within 25% four times in five, though small ones can be far off."}, "notes": ["The gradients are for atoms at rest. Vzz is the tensor's principal value of largest size. A coupling is the size of eQVzz/h, for the isotope's tabulated quadrupole moment Q (Stone, IAEA, INDC(NDS)-0833, 2021). A site's number counts its element's sites in the structure's order."], "caution": "Some of these results are doubtful; see the notes after them.", "values": {"sites": {"La1": {"Vzz_1e21_V_per_m2": 4.53, "asymmetry": 0.92, "Vzz_axis": "along b", "isotope": "139La", "quadrupole_coupling_size_MHz": 22.6, "highest_NQR_line_MHz": 4.39}, "La2": {"Vzz_1e21_V_per_m2": -2.28, "asymmetry": 0.39, "Vzz_axis": "along a", "isotope": "139La", "quadrupole_coupling_size_MHz": 11.3, "highest_NQR_line_MHz": 2.39}, "Pd1": {"Vzz_1e21_V_per_m2": null}, "Pd2": {"Vzz_1e21_V_per_m2": 16.6, "asymmetry": 0.29, "isotope": "105Pd", "quadrupole_coupling_size_MHz": 265, "highest_NQR_line_MHz": 78.3}, "Pd3": {"Vzz_1e21_V_per_m2": 1.72, "asymmetry": 0.17, "isotope": "105Pd", "quadrupole_coupling_size_MHz": 27.4, "highest_NQR_line_MHz": 8.16}, "Ge1": {"Vzz_1e21_V_per_m2": 1.4, "asymmetry": 0.17, "isotope": "73Ge", "quadrupole_coupling_size_MHz": 6.63, "highest_NQR_line_MHz": 1.1}, "Ge2": {"Vzz_1e21_V_per_m2": 5.44, "asymmetry": 0.25, "isotope": "73Ge", "quadrupole_coupling_size_MHz": 25.8, "highest_NQR_line_MHz": 4.27}, "Ge3": {"Vzz_1e21_V_per_m2": 7.3, "asymmetry": 0.01, "isotope": "73Ge", "quadrupole_coupling_size_MHz": 34.6, "highest_NQR_line_MHz": 5.77}}}, "structure": {"origin_choice": 2, "cell": {"a": 4.296, "b": 4.362, "c": 17.756}, "sites": [["La", "2a", 0.25, 0.25, 0.1459], ["La", "2b", 0.25, 0.75, 0.3545], ["Pd", "2a", 0.25, 0.25, 0.5029], ["Pd", "2a", 0.25, 0.25, 0.7854], ["Pd", "2b", 0.25, 0.75, 1.0016], ["Ge", "2a", 0.25, 0.25, 0.9257], ["Ge", "2b", 0.25, 0.75, 0.574], ["Ge", "2b", 0.25, 0.75, 0.7161]], "relaxed_in": "r²SCAN", "starting_structure": "a guess, made by putting other elements into another crystal's structure, and relaxing or resizing it with learned potentials"}, "ground_state": {"method": "r²SCAN", "program": "our DFT code", "energy_above_hull_meV_per_atom": 0, "magnetic_order": "none"}, "notes_on_the_results": {"notes": ["In 10²¹ V/m², Vzz comes out as +0.63 (asymmetry 0.25) at Pd1. That isn't given as a value, since it changes much with the k-points.", "The gradient at Pd2 and Pd3 is what is left of large parts that cancel. In our repeats of gradients over 0.3 × 10²¹ V/m² that passed our other checks, our DFT code's and VASP's sizes differed by over a quarter at 3 of 36 sites of Pd and 12 of 55 of Pt.", "At Pd2, Pd3, Ge1, Ge2 and Ge3, a coarser mesh of k-points may change the gradient by up to a quarter, or by 0.04 × 10²¹ V/m² where it is small.", "Where the asymmetry is near 1, Vzz's sign and axis say little."]}, "run_times": {"this_property": ["Our DFT code, r²SCAN single point with electric field gradients, 2 runs (16 atoms): 14 s (256 k-points) and 58 s (576 k-points) on 16 vCPUs."]}}